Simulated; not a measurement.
{"formula": "Cr(SO4)2Cl", "space_group": "C2/m", "property": "Bader charges", "method": {"name": "r²SCAN+U+rVV10 (U = 1 eV on Cr), with Bader's analysis of the density", "program": "our DFT code", "known_error": "In our tests on over 100 crystals, our DFT code's and VASP's mean charges of an element differed by 0.01 e in the median, and by about 0.3 e at most, in perchlorates, where our DFT code's match a calculation with all the electrons."}, "notes": ["Sites are numbered by element in the order of the structure's list, and are given only where an element's atoms differ by 0.05 e or more.", "A Bader charge is not an oxidation state: in a salt it's usually smaller, and in an alloy it also counts how the atoms share the space.", "Our own script averages the atoms' charges, and gives any maximum of the density on a bond between two like atoms of a non-metal or metalloid to those atoms.", "Electrons between the atoms, as in an electride, count as an atom's unless the density has a maximum there.", "The remaining notes are on the crystal's structure and ground state.", "r²SCAN+U+rVV10 can choose the wrong magnetic order, or give one to a crystal that really has none."], "caution": "The crystal's structure or ground state is in some doubt; see the notes after the results.", "values": {"mean_charges_e": {"Cr": 2.11, "S": 4.09, "Cl": 0.14, "O": -1.3}, "charges_of_unlike_sites_e": {"O1": -1.35, "O2": -1.27, "O3": -1.3}, "mean_basin_volumes_Å3": {"Cr": 7.1, "S": 3.5, "Cl": 30.7, "O": 14.3}}, "structure": {"cell": {"a": 8.001, "b": 5.068, "c": 9.342, "beta": 121.91}, "sites": [["Cr", "2a", 0, 0, 0], ["S", "4i", 0.4729, 0, 0.1906], ["Cl", "2c", 0, 0, 0.5], ["O", "4i", 0.2657, 0, 0.0456], ["O", "4i", 0.4964, 0, 0.3536], ["O", "8j", 0.0725, 0.2646, 0.1708]], "relaxed_in": "r²SCAN+U+rVV10 (U = 1 eV on Cr)", "starting_structure": "a calculated one from the Alexandria database"}, "ground_state": {"method": "r²SCAN+U+rVV10", "program": "our DFT code", "energy_above_hull_meV_per_atom": 144, "magnetic_order": "ferrimagnetic", "kind_of_order_is_decided_in_this_method": false}, "notes_on_the_results": {"notes": ["The remaining notes are on the crystal's structure and ground state.", "The crystal's relaxation moved far from the starting structure.", "The magnetic order is undecided, since the lowest states are too close to rank with confidence.", "In its magnetic order, a distortion shifts atoms by up to 0.02 Å, which is averaged out in the structure that is given.", "The ground state's Fermi level lies about 0.3 eV below a gap of about 0.6 eV, with 4 holes between them for every 48 atoms.", "The crystal comes out as a metal with its U, which suits insulators: a U favours moments, and an order of charges or orbitals that would open a gap can be missed."]}, "run_times": {"this_property": ["Our DFT code, r²SCAN+U+rVV10 single point with Bader charges (48 atoms, 144 k-points, spin-polarised): 6.6 min on 16 vCPUs (Intel Xeon)."]}}